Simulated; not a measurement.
{"formula": "Li2MnF6", "space_group": "P-3m1", "property": "orbital make-up of the electronic states", "method": {"name": "r²SCAN+U (U = 1.7 eV on Mn), with Löwdin's projections of the states", "program": "our DFT code", "known_error": "In our tests on eleven compounds of Cr to Ni, VASP's U, which acts on other orbitals than our DFT code's, gave the d states 1 to 9 points more of the valence edge, in one made the lowest empty state another band's, and moved the d states' centre up by up to 0.4 eV and the anion's p down by up to 0.6 in the five where those were compared, while another choice of orbitals often changes a share by 10 to 60% of itself."}, "notes": ["Our DFT code projects the states on free atoms' orbitals, made orthogonal by Löwdin's method, and our own script averages over energy, so counts and shares are approximate.", "A shell's centre is the mean energy of the middle 80% of its filled states, over all its element's atoms, and its marks are the means around their 10% and 90% points. Its count includes its share of the bonds, so a formally empty shell has one too.", "What a shell has below the lowest energy that is counted, as in the 2s bands of N, O and F, is left out, so its count can be short.", "Energies are from the valence-band top, and states are counted down to −12 eV. A shell may have gaps between its marks, so its centre is a mean and needn't be a level. Weight in a distant band can pull a mark far out, and the centre too.", "The U lowers the filled states of the shell that it acts on and raises the empty ones, so these figures depend on its size.", "The shares of the highest filled and the lowest empty state are means over any states that are degenerate with them. Those within 0.3 eV can differ, since a flatter band nearby can outweigh that state.", "The rest of the states lies in shells that aren't named, such as most elements' outer s, or in no orbital, as between the atoms. Most metals' empty p shells aren't projected on, so their neighbours' counts and shares take in part of that weight.", "The remaining notes are on the crystal's structure and ground state.", "In our tests on five chlorides and bromides, the gap in r²SCAN with a U was up to 1.5 eV too narrow. We have tested no fluoride, whose gap may be several eV too narrow.", "r²SCAN+U can choose the wrong magnetic order, or give one to a crystal that really has none."], "caution": "The crystal's structure or ground state is in some doubt; see the notes after the results.", "structure": {"cell": {"a": 8.462, "c": 4.376}, "sites": [["Li", "6g", 0.3429, 0, 0], ["Mn", "1a", 0, 0, 0], ["Mn", "2d", "1/3", "2/3", 0.492], ["F", "6i", 0.105, 0.895, 0.2182], ["F", "6i", 0.232, 0.768, 0.7281], ["F", "6i", 0.4354, 0.5646, 0.2517]], "relaxed_in": "r²SCAN+U (U = 1.7 eV on Mn)", "starting_structure": "a calculated one from the Materials Project"}, "values": {"filled_shells": {"Mn 3d": {"electrons_per_atom": 4.6, "centre_eV": -3.52, "lower_mark_eV": -4.9, "upper_mark_eV": -0.5}, "F 2p": {"electrons_per_atom": 5.6, "centre_eV": -2.05, "lower_mark_eV": -4.1, "upper_mark_eV": -0.6}}, "shares_within_0.3_eV_of_the_valence_band_top_percent": {"F 2p": 75, "Mn 3d": 24, "the rest": 1}, "shares_within_0.3_eV_of_the_conduction_band_bottom_percent": {"Mn 3d": 59, "F 2p": 36, "the rest": 4}, "shares_of_the_highest_filled_state_percent": {"F 2p": 73, "Mn 3d": 27, "the rest": 1}, "shares_of_the_lowest_empty_state_percent": {"Mn 3d": 60, "F 2p": 35, "the rest": 5}, "other_spins_edge_below_the_valence_band_top_eV": 0.5, "other_spins_edge_above_the_conduction_band_bottom_eV": 0.75, "top_and_bottom_have_opposite_spins": false}, "ground_state": {"method": "r²SCAN+U", "program": "our DFT code", "energy_above_hull_meV_per_atom": 32, "magnetic_order": "ferromagnetic", "kind_of_order_is_decided_in_this_method": false}, "notes_on_the_results": {"notes": ["The remaining notes are on the crystal's structure and ground state.", "The crystal lies 32 meV per atom above another structure of this formula, one from the Materials Project in space group P4_2/mnm.", "The magnetic order is undecided, since the lowest states are too close to rank with confidence.", "The gap depends on the order: in r²SCAN+U and on the same k-points, another state, with opposed spins and no net moment, has a gap that is 0.21 eV wider."]}, "run_times": {"this_property": ["Our DFT code, r²SCAN+U single point with density of states (27 atoms, 96 k-points, 832-point k-mesh for the density of states, spin-polarised): 42 s on 16 vCPUs (AMD EPYC)."]}}